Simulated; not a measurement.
{"formula": "NbFe4Al3", "space_group": "P4/mmm", "property": "magnetic ground state among collinear orders", "method": {"name": "r²SCAN", "program": "dft", "known_error": "On metals of V to Ni other than oxides and halides in our tests, it told rightly whether a magnet has a net moment or is an antiferromagnet in 82 of 96, made strong magnets' net moments 14% too large on average, and gave moments to 13 of 22 that have no magnetic order. Its competing phases and elements may have used any of our builds. Put on one zero, their energies agreed within 0.13 meV per atom in nine of ten, but about one magnetic run in fifty ended in another state."}, "notes": ["The moments are spins alone, and a site's is that within a sphere whose radius is about 0.4 of its atom's shortest bond.", "r²SCAN puts the magnetic metals Cr, Fe and Co too low in energy beside many of their compounds, so one that has been made can seem unstable, most of all where that element is among its competing phases.", "Plain r²SCAN's moments in the antiferromagnetic metals that we tested were about right where the measured ones are large, but 1 to 2 μB too high where those are about 2 μB or less. Plain r²SCAN also gives moments, small or large, to many metals that have no magnetic order."], "caution": "Some of these results are doubtful; see the notes after them.", "values": {"magnetic_order": "antiferromagnetic", "kind_of_order_is_decided_in_this_method": true, "net_moment_μB_per_formula_unit": 0.0, "site_moments_μB": {"Fe": [2.0, -2.0]}, "list_of_orders": [{"order": "the ground state's order (spins opposed in all of the Fe–Fe pairs at 2.84 Å, none at 2.98 Å and all at 3.01 Å)", "energy_meV_per_magnetic_atom": -157}, {"order": "spins opposed in none of the Fe–Fe pairs at 2.84 Å, all at 2.98 Å and none at 3.01 Å", "energy_meV_per_magnetic_atom": -123}, {"order": "spins opposed in none of the Fe–Fe pairs at 2.84 Å, none at 2.98 Å and all at 3.01 Å", "energy_meV_per_magnetic_atom": -111}, {"order": "spins opposed in none of the Fe–Fe pairs at 2.84 Å, half at 2.98 Å and all at 3.01 Å", "energy_meV_per_magnetic_atom": -68}, {"order": "parallel spins on Fe with Nb opposed", "energy_meV_per_magnetic_atom": 0}]}, "structure": {"cell": {"a": 4.208, "c": 5.854}, "sites": [["Nb", "1a", 0, 0, 0], ["Fe", "4i", 0, 0.5, 0.2571], ["Al", "1b", 0, 0, 0.5], ["Al", "1c", 0.5, 0.5, 0], ["Al", "1d", 0.5, 0.5, 0.5]], "relaxed_in": "r²SCAN", "starting_structure": "a calculated one from the Alexandria database"}, "ground_state": {"method": "r²SCAN", "program": "dft", "energy_above_hull_meV_per_atom": 97}, "notes_on_the_results": {"notes": ["By their coarse meshes of k-points, the list's energies can be several meV off.", "Spins are opposed in all of the Fe–Fe pairs at 2.84 Å and in none at 2.98 Å. The spins form alternating (001) layers, 2.8 to 3.0 Å apart.", "This is the lowest state found from 28 collinear starts. The list's distances and energies, per Fe, are from rougher runs with fewer k-points, on one structure close to the final one. With the two compared states relaxed and with the full k-points, this state lies 88 meV per Fe below parallel spins. The list leaves out further states, from −49 up."]}}